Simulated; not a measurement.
{"formula": "Cs3Ce2BiTe6", "space_group": "C2/m", "property": "effective masses", "method": {"name": "r²SCAN+rVV10 without spin–orbit coupling or phonons, as the bare bands' conductivity masses, averaged over each edge's carriers at 300 K", "program": "The DFT code and BoltzTraP2 26.3.1"}, "notes": ["A carrier's mass is the harmonic mean over directions.", "The distance to the next band is the least at one k-point, among the states within 0.1 eV of the edge.", "The masses are averaged over magnetic domains.", "Spin–orbit coupling on its heavy atoms can change the masses markedly.", "The moments are held in their order, which a real crystal may have lost at 300 K. Another order, even of nearly the same energy, can halve or double a heavy mass.", "Values are capped at 50 mₑ. A heavier mass is only rough, and the interpolation's noise can make it far too light.", "The remaining notes are on the crystal's structure and ground state.", "r²SCAN leaves the 4f electron of trivalent Ce at the Fermi level, which can make an insulator a metal. A partly filled 4f shell has several states in r²SCAN, and a calculation can end in one that is up to 0.1 eV per atom above the lowest.", "With spin–orbit coupling a gap in r²SCAN+rVV10 is usually too narrow, so it needn't be nearer the real one than the gap without.", "r²SCAN+rVV10 can choose the wrong magnetic order, or give one to a crystal that really has none."], "caution": "Some of these results are doubtful; see the notes after them.", "values": {"electron_mass_mₑ": "over 50", "electron_masses_by_direction_mₑ": {"along b": 36, "along a": 47, "normal to the ab plane": "over 50"}, "electron_density_of_states_mass_mₑ": 16, "effective_density_of_conduction_states_at_300_K_per_cm3": 1.6e+21, "distance_to_the_next_conduction_band_of_its_spin_eV": 0.0, "hole_mass_mₑ": "over 50", "hole_masses_by_direction_mₑ": {"at 18° from a": "over 50", "along b": "over 50", "at 18° from the normal to the ab plane": "over 50"}, "hole_density_of_states_mass_mₑ": 24, "effective_density_of_valence_states_at_300_K_per_cm3": 2.9e+21, "distance_to_the_next_valence_band_of_its_spin_eV": 0.01}, "structure": {"cell": {"a": 8.072, "b": 13.985, "c": 9.248, "beta": 106.93}, "sites": [["Cs", "2a", 0, 0, 0], ["Cs", "4g", 0, 0.332, 0], ["Ce", "4h", 0, 0.1665, 0.5], ["Bi", "2d", 0, 0.5, 0.5], ["Te", "4i", 0.2362, 0, 0.6966], ["Te", "8j", 0.23, 0.3353, 0.6958]], "relaxed_in": "r²SCAN+rVV10", "starting_structure": "a calculated one from the Alexandria database"}, "ground_state": {"method": "r²SCAN+rVV10", "program": "dft", "energy_above_hull_meV_per_atom": 6, "magnetic_order": "antiferromagnetic", "kind_of_order_is_decided_in_this_method": false}, "notes_on_the_results": {"notes": ["Electrons: 35.5 mₑ along b, 47.1 along a and 880 normal to the ab plane, with a harmonic mean of 59. Their density-of-states mass, with all bands and valleys, is 15.8 mₑ. At the edge's own wavevector, the next band of its spin lies 0.04 eV higher. Among the states within 0.1 eV of the edge, that vertical distance falls to zero.", "Holes: 14000 mₑ at 18° from a, 19000 along b and 30000 at 18° from the normal to the ab plane, with a harmonic mean of 19000. Their density-of-states mass, with all bands and valleys, is 23.9 mₑ. At the edge's own wavevector, the next band of its spin lies 0.02 eV lower. Among the states within 0.1 eV of the edge, that vertical distance falls to about 0.01 eV.", "HSE06 puts a band edge in another valley, so the masses may differ from these.", "The gap of these bands, 1.02 eV, is well under HSE06's, 2.70, so their edges may be other states than the real ones, or have other shapes.", "The conduction band may be cerium's 4f, which r²SCAN misplaces.", "The magnetic cell is twice as large as the crystal's primitive cell. That folds the bands, so the next band can be the same one, brought from another wavevector.", "The remaining notes are on the crystal's structure and ground state.", "The magnetic order is undecided, since the lowest states are too close to rank with confidence.", "The ground state's band edges weren't searched for again with spin–orbit coupling, so its gap with that may be too wide.", "Beside the open 4f shell of trivalent Ce, the gap in r²SCAN+rVV10 usually opens at the 4f levels, and one of this size was typically a third of HSE06's in our tests."], "on_the_method": {"known_error": "We have no test on magnets or on bands as narrow as its electrons' and holes', whose masses depend strongly on the functional, and whose real carriers often hop as small polarons."}}, "run_times": {"this_property": ["r²SCAN+rVV10 single point with band energies, 4 runs (24 atoms, 48 k-points, spin-polarised): from 2.6 min (bands at 61 k-points) to 9.2 min (bands at 320 k-points) on 16 vCPUs (Intel Xeon), summing to 24 min.", "BoltzTraP2, band interpolation and Boltzmann transport (24 atoms, 18 bands, 57 irreducible k-points): 4 s on 4 vCPUs (AMD EPYC).", "Together these used 6.3 vCPU-hours."]}}